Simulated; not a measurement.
{"formula": "Mg3AsN", "space_group": "Pm-3m", "property": "infrared spectrum", "method": {"name": "r²SCAN, from the harmonic vibrations at Γ and the Born charges", "program": "dft", "known_error": "In our tests of r²SCAN on 200 measured infrared and Raman lines of 41 crystals, half of the frequencies were within 1.6% and nine in ten within 7%, soft ones worst, but no intensity was compared with a measurement."}, "notes": ["By symmetry, the optical modes are 3T1u, seen in infrared spectra alone; and T2u, seen in neither.", "Only a few kinds of bond are examined in naming a mode's motion, so it may also stretch others.", "The lines are at their harmonic, transverse frequencies. Stability away from Γ wasn't calculated. Intensities are areas, averaged over directions and for a mole of the formula as it's written. A relative one has the largest as 100, and is null where symmetry forbids the line. Only the main shares of the kinetic energy are given.", "The remaining notes are on the crystal's structure and ground state.", "The gap in r²SCAN is typically 20 to 30% too narrow, by our tests."], "structure": {"cell": {"a": 4.204}, "sites": [["Mg", "3c", 0, 0.5, 0.5], ["As", "1a", 0, 0, 0], ["N", "1b", 0.5, 0.5, 0.5]], "relaxed_in": "r²SCAN", "starting_structure": "a calculated one from the Materials Project"}, "values": {"infrared_active_lines": 3, "strongest_line_cm-1": 559, "its_intensity_km_per_mol": 2522, "total_intensity_km_per_mol": 5056, "highest_polar_longitudinal_frequency_cm-1": 629, "lines": [{"frequency_cm-1": 141, "symmetry": "T1u", "relative_intensity": 63, "raman_active": false, "kinetic_energy": "As 51%, Mg 47%"}, {"frequency_cm-1": 170, "symmetry": "T2u", "relative_intensity": null, "raman_active": false, "kinetic_energy": "Mg 100%"}, {"frequency_cm-1": 326, "symmetry": "T1u", "relative_intensity": 38, "raman_active": false, "kinetic_energy": "Mg 76%, N 22%"}, {"frequency_cm-1": 559, "symmetry": "T1u", "relative_intensity": 100, "raman_active": false, "kinetic_energy": "N 68%, Mg 32%", "motion": "stretches Mg–N"}]}, "ground_state": {"method": "r²SCAN", "program": "dft", "energy_above_hull_meV_per_atom": 0, "magnetic_order": "none"}, "notes_on_the_results": {"notes": ["The Born charges, as means over directions and each element's atoms, are 2.31 for Mg, −3.38 for As and −3.54 for N. A line's dipole needn't follow from the mean Born charges, since their principal values run from 1.69 to 2.62 for Mg. A flat surface's strongest phonon polariton, at which the permittivity is −1, lies at 621 cm⁻¹."]}, "run_times": {"this_property": ["r²SCAN DFPT Γ-point phonons, permittivity and Born charges with their ground state (5 atoms, 256 k-points, further k-points of its own for the field's response): 32 s on 4 vCPUs (Intel Xeon 6975P-C)."]}}